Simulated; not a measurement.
{"material": "amorphous SiO₂/largely crystalline HfO₂ with an oxide layer of 50% In and 50% Nb, at 10.9×10¹⁴ cations/cm²", "family": "thinner and thicker dipole layers between amorphous silica and largely crystalline hafnia", "design": {"dopant": "Nb", "codopant": "In", "share": 50, "cations": 12}, "added_cations_1e14_per_cm2": {"In": 5.44, "Nb": 5.44}, "method": "Learned potentials made this structure. NEP89 quenched the two films, and PET-MAD relaxed them, and then, with every mass set to 25 u, melted the middle of the stack at 5000 K, held it at 3200 K for 4.5 ps, cooled it to 1400 K in 9 ps and then to 100 K, and relaxed it. r²SCAN at 500 eV (PAW, Γ point, dipole correction) then relaxed it for up to 12 steps, towards 0.12 eV/Å. Atoms tagged 0 stayed where the potentials put them, and those tagged 2 moved as one body. The undoped stacks' and crystalline oxides' values were calculated beforehand in the DFT code, with the same PAW files. A threshold shift is the vacuum step of a blank, which is the same stack with a layer of HfO₂, less this stack's. The blank's layer has as many cations as this one. What HSE06 adds to the blank is taken from a blank with eight. No cell was tested for whether bonds still join the silica to the hafnia.", "check_against_measurements": "At this dose the method failed its check. With La, Al and Y, mean shifts from the blank were 0.37 V off, where predicting no shift gives 0.29, though the three came out in the measured order. From the stack with no layer, which wasn't the check's zero, they were 0.20 V off. The measured values were interpolated or scaled from other doses, and the other elements and quantities are unchecked at this one. No measured shift was compared for In. No measured shift was compared for Nb.", "limits": "There is no silicon channel, gate metal or fixed charge, and the layer was put at the interface by hand. The potentials have no explicit long-range electrostatics. PET-MAD's energies favour large dipoles more than r²SCAN's do, so it probably exaggerates differences between layers. The slab's free faces can set its gap. The melt's height is fixed by an assumed volume for each oxide, which the added thickness mostly repeats.", "note": "This is one small glass. Its step scatters from glass to glass by 0.6 to 1.2 V, depending on the layer, so only the mean of many is a prediction. A state's shares are as the DFT code divides it among the atoms, and another division would give other shares.", "zero_of_the_shifts": "The blank only adds HfO₂ to HfO₂, which should shift nothing, yet its vacuum step lies 0.41 ± 0.05 V from that of the stack with no layer, for an unknown cause. So the zero of these shifts is unsure by about that much, and those from the blank were mostly more negative than the measured ones. This layer's mean shift is negative from the blank and positive from the stack with no layer, so the calculation doesn't show which way it moves a threshold.", "threshold_shift_of_all_cells_V": {"mean": -0.185, "standard_error": 0.071, "cells": 127, "mean_from_the_stack_with_no_layer": 0.226}, "r2SCAN": {"vacuum_step_hafnia_less_silica_eV": -1.77, "slab_gap_eV": 3.498, "highest_filled_state_shares": {"Si": 0.01, "O": 0.96, "Hf": 0.01, "In": 0.01, "Nb": 0.02}, "lowest_empty_state_shares": {"Si": 0.01, "O": 0.34, "Hf": 0.02, "In": 0.04, "Nb": 0.59}, "threshold_shift_V": 0.254, "largest_force_left_eV_per_angstrom": 0.206, "dopants": {"In": {"effective_coordination_number": 4.86, "oxygen_bond_angstrom": 2.132, "share_of_its_oxygens_on_Si": 0.25, "share_of_its_oxygens_on_Hf": 0.54}, "Nb": {"effective_coordination_number": 4.78, "oxygen_bond_angstrom": 1.921, "share_of_its_oxygens_on_Si": 0.27, "share_of_its_oxygens_on_Hf": 0.35}}, "Si_O_Si_bridges": 41, "oxygens_on_one_Si": 14, "O_O_bonds": 0}, "structure_from_the_learned_potentials": {"cell_angstrom": [10.5, 10.5, 31.0], "elements": "Si Si O O O Si O Si Si O O Si O O Si O O O O O O Si O O Si Si Si Si O O O Si O O O O Si O Si O O O O O Si O O O Si O O Si O Si O O Si O O O Si O Si O O O O O Si O Si O Hf O Hf O O O O O O O O O Hf Hf Hf Hf O O O O O O O Hf Hf Hf O O O O O Hf Hf O O O O Hf O Hf O O O Hf O Hf Hf O Hf O O Hf O O O O Hf Hf Hf O Hf O O O O O Hf O Hf O O O In O O Nb O In O O O O O In Nb O O O Nb O In O O O Nb Nb O In O In O O O Nb O O O O", "tags": "110100111011100001001011010000100110001000000011011111000101111100111011111111111121212121222112112221222221222212122122121212212121112121111222111111111111111111111111111111111111", "positions_angstrom": [[8.265, 5.468, 13.205], [5.72, 7.525, 9.582], [6.332, 1.3, 5.26], [5.064, 4.217, 13.008], [5.314, 8.679, 8.467], [4.929, 1.329, 6.113], [4.758, 2.12, 11.256], [7.5, 4.115, 10.552], [9.894, 0.118, 12.026], [9.841, 3.925, 6.987], [5.89, 4.318, 10.498], [7.409, 1.401, 12.144], [0.834, 3.466, 11.419], [1.359, 10.039, 5.506], [8.41, 9.022, 7.454], [3.289, 8.158, 5.686], [5.456, 6.79, 6.483], [8.083, 5.265, 11.581], [3.045, 9.826, 7.699], [9.927, 9.384, 7.025], [4.435, 6.646, 10.069], [8.284, 3.799, 7.448], [2.333, 1.478, 10.544], [8.825, 1.007, 12.879], [10.483, 0.13, 6.151], [0.37, 10.371, 14.713], [7.74, 1.018, 6.034], [6.879, 6.454, 7.177], [4.402, 2.863, 6.193], [0.426, 1.409, 7.022], [10.332, 1.008, 10.743], [3.821, 6.833, 6.466], [3.861, 0.31, 5.423], [1.348, 5.65, 12.555], [9.484, 9.517, 14.976], [8.003, 7.577, 6.849], [0.567, 2.962, 7.413], [3.082, 6.84, 7.944], [0.893, 2.183, 10.411], [7.867, 2.301, 7.02], [8.279, 9.181, 9.046], [9.19, 0.723, 5.28], [6.716, 6.516, 8.797], [3.444, 5.372, 5.839], [4.472, 10.071, 8.472], [1.948, 3.514, 6.838], [6.377, 1.549, 13.344], [4.263, 10.381, 10.018], [2.856, 9.693, 6.069], [0.37, 4.318, 15.901], [7.753, 2.732, 11.323], [3.356, 5.81, 9.14], [6.603, 8.193, 10.78], [6.656, 3.538, 16.752], [8.104, 3.951, 9.04], [0.556, 2.949, 9.031], [3.469, 4.04, 6.789], [0.576, 10.351, 13.075], [7.447, 10.14, 6.816], [1.628, 9.587, 15.297], [4.79, 3.702, 11.509], [3.32, 4.257, 11.234], [1.794, 4.771, 11.273], [9.2, 4.282, 13.803], [3.98, 4.497, 8.294], [5.157, 0.792, 7.647], [1.896, 5.613, 9.874], [7.09, 0.236, 11.023], [3.712, 0.879, 11.161], [7.414, 4.981, 6.752], [7.773, 9.326, 10.58], [9.128, 9.262, 11.506], [7.645, 6.323, 21.559], [6.114, 2.99, 18.191], [7.725, 1.033, 21.666], [7.99, 7.634, 19.961], [7.914, 10.147, 20.006], [5.532, 3.686, 15.601], [5.803, 7.328, 18.732], [3.392, 8.183, 17.446], [5.913, 5.151, 21.723], [9.398, 2.51, 22.068], [2.427, 9.482, 25.732], [5.936, 7.737, 21.804], [2.424, 2.797, 24.206], [3.066, 8.266, 15.477], [5.924, 8.046, 24.212], [9.546, 8.961, 20.522], [4.175, 6.643, 23.726], [5.99, 2.469, 22.018], [9.426, 9.478, 25.737], [7.674, 9.165, 23.919], [2.424, 1.421, 25.679], [9.398, 7.744, 22.111], [4.237, 2.354, 20.115], [4.177, 0.132, 25.304], [2.368, 8.924, 20.474], [9.378, 3.709, 20.352], [2.425, 6.672, 25.682], [0.675, 9.165, 23.916], [0.678, 6.644, 23.725], [5.98, 10.437, 21.622], [0.675, 3.915, 23.914], [5.925, 2.798, 24.206], [7.676, 0.131, 25.305], [2.422, 4.23, 25.733], [7.673, 6.645, 23.726], [0.709, 10.18, 20.024], [4.174, 1.394, 23.722], [7.675, 5.381, 25.305], [0.677, 1.393, 23.721], [9.425, 2.797, 24.206], [7.739, 2.296, 20.063], [5.926, 4.226, 25.735], [4.135, 9.924, 19.944], [4.174, 5.381, 25.307], [7.676, 1.393, 23.722], [6.149, 9.014, 20.006], [0.676, 5.381, 25.304], [9.425, 6.668, 25.679], [0.753, 1.029, 21.725], [4.175, 3.916, 23.918], [2.405, 7.749, 22.133], [9.425, 8.047, 24.21], [0.67, 7.67, 20.179], [4.178, 9.168, 23.915], [9.425, 1.417, 25.675], [9.408, 5.233, 21.776], [2.426, 8.048, 24.209], [4.225, 1.027, 21.596], [0.676, 0.132, 25.302], [3.607, 7.378, 19.993], [4.204, 6.297, 21.588], [0.644, 4.822, 19.99], [5.924, 9.475, 25.74], [4.353, 9.876, 15.6], [9.426, 4.228, 25.733], [2.484, 10.404, 21.88], [5.943, 3.611, 20.227], [4.38, 4.972, 19.664], [0.726, 6.252, 21.609], [5.926, 1.416, 25.674], [7.676, 3.916, 23.916], [5.922, 6.667, 25.681], [9.343, 2.836, 15.228], [9.756, 3.412, 18.287], [0.494, 2.192, 20.13], [0.776, 1.465, 18.328], [7.668, 2.264, 16.31], [7.685, 6.458, 18.05], [1.48, 6.896, 15.22], [2.229, 0.41, 17.937], [0.234, 1.357, 15.363], [3.652, 0.104, 12.558], [1.811, 3.11, 18.16], [4.154, 10.258, 17.68], [5.045, 5.262, 14.574], [2.388, 2.432, 22.035], [6.847, 5.767, 14.034], [4.763, 5.852, 16.632], [8.168, 8.211, 14.691], [9.644, 0.685, 17.913], [2.532, 3.66, 20.185], [4.238, 7.004, 14.377], [9.825, 6.221, 17.956], [7.56, 4.843, 16.825], [1.32, 5.29, 14.451], [4.046, 6.406, 18.2], [9.484, 10.423, 21.963], [5.224, 10.487, 13.856], [2.249, 5.729, 17.979], [7.64, 1.159, 18.177], [6.755, 9.041, 13.913], [7.723, 7.747, 16.373], [9.028, 6.876, 13.571], [0.5, 4.86, 17.832], [2.514, 5.204, 21.71], [7.668, 4.919, 19.908], [2.965, 4.627, 14.633], [6.11, 10.262, 18.245]]}, "structure_after_r2SCAN": {"cell_angstrom": [10.5, 10.5, 31.0], "elements": "Si Si O O O Si O Si Si O O Si O O Si O O O O O O Si O O Si Si Si Si O O O Si O O O O Si O Si O O O O O Si O O O Si O O Si O Si O O Si O O O Si O Si O O O O O Si O Si O Hf O Hf O O O O O O O O O Hf Hf Hf Hf O O O O O O O Hf Hf Hf O O O O O Hf Hf O O O O Hf O Hf O O O Hf O Hf Hf O Hf O O Hf O O O O Hf Hf Hf O Hf O O O O O Hf O Hf O O O In O O Nb O In O O O O O In Nb O O O Nb O In O O O Nb Nb O In O In O O O Nb O O O O", "tags": "110100111011100001001011010000100110001000000011011111000101111100111011111111111121212121222112112221222221222212122122121212212121112121111222111111111111111111111111111111111111", "positions_angstrom": [[8.386, 5.3, 13.137], [5.724, 7.53, 9.58], [6.332, 1.3, 5.26], [5.203, 4.046, 12.843], [5.314, 8.679, 8.467], [4.929, 1.329, 6.113], [4.751, 2.059, 11.116], [7.488, 4.083, 10.522], [9.895, 0.145, 12.039], [9.841, 3.925, 6.987], [5.892, 4.289, 10.365], [7.395, 1.372, 12.151], [0.88, 3.46, 11.419], [1.359, 10.039, 5.506], [8.41, 9.022, 7.454], [3.289, 8.158, 5.686], [5.456, 6.79, 6.483], [8.127, 5.212, 11.521], [3.045, 9.826, 7.699], [9.927, 9.384, 7.025], [4.44, 6.649, 10.073], [8.284, 3.799, 7.448], [2.299, 1.428, 10.562], [8.837, 1.041, 12.922], [10.483, 0.13, 6.151], [0.544, 10.155, 14.657], [7.74, 1.018, 6.034], [6.879, 6.454, 7.177], [4.402, 2.863, 6.193], [0.426, 1.409, 7.022], [10.284, 1.048, 10.755], [3.821, 6.833, 6.466], [3.861, 0.31, 5.423], [1.424, 5.664, 12.497], [9.629, 9.364, 14.892], [8.003, 7.577, 6.849], [0.567, 2.962, 7.413], [3.082, 6.84, 7.944], [0.889, 2.178, 10.407], [7.867, 2.301, 7.02], [8.279, 9.181, 9.046], [9.19, 0.723, 5.28], [6.716, 6.516, 8.797], [3.444, 5.372, 5.839], [4.472, 10.071, 8.472], [1.948, 3.514, 6.838], [6.328, 1.414, 13.314], [4.227, 10.315, 10.018], [2.856, 9.693, 6.069], [0.532, 3.942, 15.684], [7.688, 2.718, 11.347], [3.37, 5.814, 9.132], [6.619, 8.186, 10.784], [6.786, 3.018, 16.479], [8.104, 3.951, 9.04], [0.556, 2.949, 9.031], [3.469, 4.04, 6.789], [0.625, 10.427, 13.045], [7.447, 10.14, 6.816], [1.785, 9.268, 15.08], [4.806, 3.634, 11.355], [3.351, 4.254, 11.155], [1.825, 4.771, 11.218], [9.343, 4.103, 13.673], [3.98, 4.497, 8.294], [5.157, 0.792, 7.647], [1.891, 5.611, 9.829], [7.14, 0.221, 11.013], [3.694, 0.83, 11.144], [7.414, 4.981, 6.752], [7.8, 9.304, 10.582], [9.148, 9.27, 11.54], [7.866, 5.581, 21.303], [6.284, 2.412, 17.907], [7.91, 0.304, 21.4], [8.183, 6.912, 19.737], [8.088, 9.402, 19.822], [5.634, 3.318, 15.397], [6.031, 6.757, 18.456], [3.552, 7.754, 17.359], [6.109, 4.415, 21.478], [9.634, 1.758, 21.765], [2.639, 8.687, 25.478], [6.165, 6.999, 21.596], [2.637, 2.003, 23.953], [3.216, 7.935, 15.408], [6.137, 7.252, 23.958], [9.749, 8.245, 20.314], [4.388, 5.849, 23.472], [6.192, 1.742, 21.754], [9.639, 8.683, 25.483], [7.887, 8.371, 23.666], [2.637, 0.627, 25.425], [9.611, 6.971, 21.865], [4.439, 1.684, 19.827], [4.39, -0.662, 25.05], [2.549, 8.242, 20.311], [9.582, 2.982, 20.05], [2.638, 5.878, 25.428], [0.888, 8.37, 23.662], [0.89, 5.85, 23.471], [6.146, 9.724, 21.414], [0.887, 3.121, 23.66], [6.138, 2.004, 23.953], [7.889, -0.664, 25.051], [2.635, 3.436, 25.479], [7.886, 5.851, 23.472], [0.901, 9.4, 19.903], [4.386, 0.6, 23.469], [7.888, 4.587, 25.051], [0.89, 0.599, 23.467], [9.638, 2.003, 23.952], [7.913, 1.597, 19.788], [6.139, 3.432, 25.482], [4.268, 9.346, 19.737], [4.387, 4.587, 25.054], [7.889, 0.599, 23.468], [6.325, 8.347, 19.81], [0.888, 4.586, 25.05], [9.638, 5.874, 25.426], [0.918, 0.344, 21.398], [4.388, 3.121, 23.665], [2.616, 6.975, 21.9], [9.638, 7.253, 23.957], [0.899, 6.928, 19.966], [4.391, 8.373, 23.661], [9.638, 0.623, 25.421], [9.608, 4.458, 21.519], [2.639, 7.254, 23.956], [4.393, 0.34, 21.34], [0.889, -0.662, 25.049], [3.968, 6.82, 19.848], [4.417, 5.571, 21.362], [0.795, 4.164, 19.709], [6.137, 8.681, 25.487], [4.469, 9.573, 15.53], [9.638, 3.434, 25.48], [2.674, 9.693, 21.703], [6.14, 2.936, 19.972], [4.604, 4.374, 19.374], [0.915, 5.515, 21.362], [6.139, 0.621, 25.42], [7.888, 3.121, 23.663], [6.135, 5.872, 25.428], [9.435, 2.593, 15.072], [9.969, 2.835, 17.915], [0.733, 1.513, 19.735], [0.84, 1.11, 17.724], [7.776, 1.738, 15.991], [7.877, 5.921, 17.766], [1.631, 6.554, 15.274], [2.31, 0.019, 17.712], [0.44, 1.089, 15.507], [3.674, 0.075, 12.55], [2.025, 2.706, 17.833], [4.281, 9.892, 17.621], [5.184, 4.988, 14.452], [2.59, 1.703, 21.752], [6.993, 5.522, 14.002], [4.935, 5.458, 16.445], [8.313, 8.044, 14.601], [9.764, 0.106, 17.794], [2.701, 2.932, 19.874], [4.376, 6.73, 14.269], [9.982, 5.715, 17.758], [7.788, 4.268, 16.568], [1.448, 5.045, 14.324], [4.241, 5.901, 18.057], [9.664, 9.696, 21.744], [5.27, 10.278, 13.789], [2.415, 5.317, 17.812], [7.777, 0.584, 17.868], [6.87, 8.896, 13.896], [7.961, 7.412, 16.248], [9.14, 6.72, 13.481], [0.732, 4.423, 17.631], [2.719, 4.471, 21.377], [7.87, 4.203, 19.661], [3.084, 4.353, 14.414], [6.264, 9.72, 18.106]]}, "run_times": ["melt and quench of 2 cells with the learned potential PET-MAD, 64 runs (180 atoms): 2,372 to 5,645 s each on 4 vCPUs (AMD EPYC, Intel Xeon).", "r²SCAN relaxation, 128 runs (180 atoms): 135 to 1,018 s each on 16 vCPUs (AMD EPYC, Intel Xeon).", "HSE06 single point, 4 runs (180 atoms): 771 to 895 s each on 16 vCPUs (AMD EPYC)."]}